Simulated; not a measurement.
{"series": "the step X–H → bare X + H in a nearby bond (X is the site's own atom), at the dangling bonds in a stack of nitrided SiO₂ on the polar faces of 4H-SiC", "what_changes": "the site", "about": "These values are gathered from the members' own records, and the series may have further members that aren't given here. A pair of members is compared in the methods that have both. The methods disagree on it if two put it in opposite orders, each by more than any stated margin, and it's otherwise too close to tell if one is within that margin. Signs are counted likewise. A percentage is null where the mean size is within the margin. Agreement between methods doesn't show that they're right.", "quantities": [{"quantity": "the barrier from the start, in eV", "methods_and_checks": ["Plane-wave PAW DFT, with waves that fade out about a cutoff of 510 eV and end at 561, the one k-point (¼, ¼, ¼) and 0.01 eV of Gaussian smearing. A learned potential proposed each route, and r²SCAN and HSE06 each relaxed its ends and its elastic band, unless a member's note says otherwise. The other hybrids are single points on HSE06's path, and the other functionals on r²SCAN's. Each member has its own lowest route, so the partner atoms can differ, as well as what the series changes. A route has a start and an end. Each is this route's own local minimum, with the reactants or the products side by side, and their lowest form can lie well under it. Against 10 measured activation energies of H₂'s reaction with dangling bonds and of the H's loss, with zero-point terms, HSE06 was 0.35 eV off on average (16% of their size). That missed our marks, but beat predicting no change between like cases. The others' mean misses were: HISS 0.36 eV (17%), r²SCAN 0.39 eV (18%). At the Si and Ge of a channel, its barriers counted from H₂ in the gas were on average 0.33 eV too low (21%), and its energies to free an H atom 0.48 eV too high (18%). Some of the measured barriers count from H₂ dissolved in the oxide, which could move that first error by 0.1 eV (6%) either way. Those are all in Si, SiGe, SiC or SiO₂, and no other material's, passivant's or step's energy was checked."], "members": [{"member": "a dangling bond on C, backed by three Si (a C adatom over a second-layer C), at H182, 0.5 Å into the amorphous SiO₂ from interface 1, the Si face, (0001), of 4H-SiC under nitrided SiO₂", "note": "In HSE06 the path from the end has to climb at least 1.92 eV out of a well past the top, which is more than its barrier. So no rate is given that way. In HSE06 the path passes a well of at least 1.92 eV, so it is more than one step, and only one of its tops was climbed. In r²SCAN the path from the end has to climb at least 2.53 eV out of a well past the top, which is more than its barrier. So no rate is given that way. In r²SCAN the path passes a well of at least 2.53 eV, so it is more than one step, and only one of its tops was climbed.", "HSE06": 5.53, "HISS": 5.76, "r²SCAN": 5.02, "RPBE": 5.06}, {"member": "a dangling bond on Si, backed by three C, at H183, 0.7 Å into the 4H-SiC from interface 1, the Si face, (0001), of 4H-SiC under nitrided SiO₂", "note": "In HSE06 and r²SCAN H284 ends on C161 alone, and not midway in a bond.", "HSE06": 4.34, "HISS": 4.55, "r²SCAN": 4.34, "RPBE": 4.22}], "agreement": {"margin": 0.05, "all methods": {"on_each_member's_sign": {"agree": 2, "disagree": 0}, "on_each_pair's_order": {"agree": 1, "disagree": 0}}, "HISS against HSE06": {"on_each_member's_sign": {"agree": 2, "disagree": 0}, "on_each_pair's_order": {"agree": 1, "disagree": 0}, "mean_difference": 0.22, "mean_absolute_difference_as_percent_of_the_mean_size": 4.5, "mean_absolute_difference_in_changes_between_members_as_percent_of_their_mean_size": 1.7}, "r²SCAN against HSE06": {"on_each_member's_sign": {"agree": 2, "disagree": 0}, "on_each_pair's_order": {"agree": 1, "disagree": 0}, "mean_difference": -0.255, "mean_absolute_difference_as_percent_of_the_mean_size": 5.2, "mean_absolute_difference_in_changes_between_members_as_percent_of_their_mean_size": 42.9}, "RPBE against HSE06": {"on_each_member's_sign": {"agree": 2, "disagree": 0}, "on_each_pair's_order": {"agree": 1, "disagree": 0}, "mean_difference": -0.295, "mean_absolute_difference_as_percent_of_the_mean_size": 6.0, "mean_absolute_difference_in_changes_between_members_as_percent_of_their_mean_size": 29.4}}}, {"quantity": "the reverse barrier, in eV", "methods_and_checks": ["Plane-wave PAW DFT, with waves that fade out about a cutoff of 510 eV and end at 561, the one k-point (¼, ¼, ¼) and 0.01 eV of Gaussian smearing. A learned potential proposed each route, and r²SCAN and HSE06 each relaxed its ends and its elastic band, unless a member's note says otherwise. The other hybrids are single points on HSE06's path, and the other functionals on r²SCAN's. Each member has its own lowest route, so the partner atoms can differ, as well as what the series changes. A route has a start and an end. Each is this route's own local minimum, with the reactants or the products side by side, and their lowest form can lie well under it. Against 10 measured activation energies of H₂'s reaction with dangling bonds and of the H's loss, with zero-point terms, HSE06 was 0.35 eV off on average (16% of their size). That missed our marks, but beat predicting no change between like cases. The others' mean misses were: HISS 0.36 eV (17%), r²SCAN 0.39 eV (18%). At the Si and Ge of a channel, its barriers counted from H₂ in the gas were on average 0.33 eV too low (21%), and its energies to free an H atom 0.48 eV too high (18%). Some of the measured barriers count from H₂ dissolved in the oxide, which could move that first error by 0.1 eV (6%) either way. Those are all in Si, SiGe, SiC or SiO₂, and no other material's, passivant's or step's energy was checked."], "members": [{"member": "a dangling bond on C, backed by three Si (a C adatom over a second-layer C), at H182, 0.5 Å into the amorphous SiO₂ from interface 1, the Si face, (0001), of 4H-SiC under nitrided SiO₂", "note": "In HSE06 the path from the end has to climb at least 1.92 eV out of a well past the top, which is more than its barrier. So no rate is given that way. In HSE06 the path passes a well of at least 1.92 eV, so it is more than one step, and only one of its tops was climbed. In r²SCAN the path from the end has to climb at least 2.53 eV out of a well past the top, which is more than its barrier. So no rate is given that way. In r²SCAN the path passes a well of at least 2.53 eV, so it is more than one step, and only one of its tops was climbed.", "HSE06": 0.56, "HISS": 0.58, "r²SCAN": 0.22, "RPBE": 0.4}, {"member": "a dangling bond on Si, backed by three C, at H183, 0.7 Å into the 4H-SiC from interface 1, the Si face, (0001), of 4H-SiC under nitrided SiO₂", "note": "In HSE06 and r²SCAN H284 ends on C161 alone, and not midway in a bond.", "HSE06": 0.39, "HISS": 0.36, "r²SCAN": 0.34, "RPBE": 0.41}], "agreement": {"margin": 0.05, "all methods": {"on_each_member's_sign": {"agree": 2, "disagree": 0}, "on_each_pair's_order": {"agree": 0, "disagree": 1}}, "HISS against HSE06": {"on_each_member's_sign": {"agree": 2, "disagree": 0}, "on_each_pair's_order": {"agree": 1, "disagree": 0}, "mean_difference": -0.005, "mean_absolute_difference_as_percent_of_the_mean_size": 5.3, "mean_absolute_difference_in_changes_between_members_as_percent_of_their_mean_size": 29.4}, "r²SCAN against HSE06": {"on_each_member's_sign": {"agree": 2, "disagree": 0}, "on_each_pair's_order": {"agree": 0, "disagree": 1}, "mean_difference": -0.195, "mean_absolute_difference_as_percent_of_the_mean_size": 41.1, "mean_absolute_difference_in_changes_between_members_as_percent_of_their_mean_size": 170.6}, "RPBE against HSE06": {"on_each_member's_sign": {"agree": 2, "disagree": 0}, "on_each_pair's_order": {"agree": 0, "disagree": 0, "too_close_to_tell": 1}, "mean_difference": -0.07, "mean_absolute_difference_as_percent_of_the_mean_size": 18.9, "mean_absolute_difference_in_changes_between_members_as_percent_of_their_mean_size": 105.9}}}, {"quantity": "the reaction energy, in eV", "methods_and_checks": ["Plane-wave PAW DFT, with waves that fade out about a cutoff of 510 eV and end at 561, the one k-point (¼, ¼, ¼) and 0.01 eV of Gaussian smearing. A learned potential proposed each route, and r²SCAN and HSE06 each relaxed its ends and its elastic band, unless a member's note says otherwise. The other hybrids are single points on HSE06's path, and the other functionals on r²SCAN's. Each member has its own lowest route, so the partner atoms can differ, as well as what the series changes. A route has a start and an end. Each is this route's own local minimum, with the reactants or the products side by side, and their lowest form can lie well under it. Against 10 measured activation energies of H₂'s reaction with dangling bonds and of the H's loss, with zero-point terms, HSE06 was 0.35 eV off on average (16% of their size). That missed our marks, but beat predicting no change between like cases. The others' mean misses were: HISS 0.36 eV (17%), r²SCAN 0.39 eV (18%). At the Si and Ge of a channel, its barriers counted from H₂ in the gas were on average 0.33 eV too low (21%), and its energies to free an H atom 0.48 eV too high (18%). Some of the measured barriers count from H₂ dissolved in the oxide, which could move that first error by 0.1 eV (6%) either way. Those are all in Si, SiGe, SiC or SiO₂, and no other material's, passivant's or step's energy was checked."], "members": [{"member": "a dangling bond on C, backed by three Si (a C adatom over a second-layer C), at H182, 0.5 Å into the amorphous SiO₂ from interface 1, the Si face, (0001), of 4H-SiC under nitrided SiO₂", "note": "In HSE06 the path from the end has to climb at least 1.92 eV out of a well past the top, which is more than its barrier. So no rate is given that way. In HSE06 the path passes a well of at least 1.92 eV, so it is more than one step, and only one of its tops was climbed. In r²SCAN the path from the end has to climb at least 2.53 eV out of a well past the top, which is more than its barrier. So no rate is given that way. In r²SCAN the path passes a well of at least 2.53 eV, so it is more than one step, and only one of its tops was climbed.", "HSE06": 4.96, "HISS": 5.17, "r²SCAN": 4.8, "RPBE": 4.66}, {"member": "a dangling bond on Si, backed by three C, at H183, 0.7 Å into the 4H-SiC from interface 1, the Si face, (0001), of 4H-SiC under nitrided SiO₂", "note": "In HSE06 and r²SCAN H284 ends on C161 alone, and not midway in a bond.", "HSE06": 3.95, "HISS": 4.18, "r²SCAN": 4.0, "RPBE": 3.82}], "agreement": {"margin": 0.05, "all methods": {"on_each_member's_sign": {"agree": 2, "disagree": 0}, "on_each_pair's_order": {"agree": 1, "disagree": 0}}, "HISS against HSE06": {"on_each_member's_sign": {"agree": 2, "disagree": 0}, "on_each_pair's_order": {"agree": 1, "disagree": 0}, "mean_difference": 0.22, "mean_absolute_difference_as_percent_of_the_mean_size": 4.9, "mean_absolute_difference_in_changes_between_members_as_percent_of_their_mean_size": 2.0}, "r²SCAN against HSE06": {"on_each_member's_sign": {"agree": 2, "disagree": 0}, "on_each_pair's_order": {"agree": 1, "disagree": 0}, "mean_difference": -0.055, "mean_absolute_difference_as_percent_of_the_mean_size": 2.4, "mean_absolute_difference_in_changes_between_members_as_percent_of_their_mean_size": 20.8}, "RPBE against HSE06": {"on_each_member's_sign": {"agree": 2, "disagree": 0}, "on_each_pair's_order": {"agree": 1, "disagree": 0}, "mean_difference": -0.215, "mean_absolute_difference_as_percent_of_the_mean_size": 4.8, "mean_absolute_difference_in_changes_between_members_as_percent_of_their_mean_size": 16.8}}}, {"quantity": "the top's height over the separated reactants, with the site neutral, any molecule in the gas and any carrier at the band edge of 4H-SiC, in eV", "methods_and_checks": ["Plane-wave PAW DFT, with waves that fade out about a cutoff of 510 eV and end at 561, the one k-point (¼, ¼, ¼) and 0.01 eV of Gaussian smearing. A learned potential proposed each route, and r²SCAN and HSE06 each relaxed its ends and its elastic band, unless a member's note says otherwise. The other hybrids are single points on HSE06's path, and the other functionals on r²SCAN's. Each member has its own lowest route, so the partner atoms can differ, as well as what the series changes. A route has a start and an end. Each is this route's own local minimum, with the reactants or the products side by side, and their lowest form can lie well under it. Against 10 measured activation energies of H₂'s reaction with dangling bonds and of the H's loss, with zero-point terms, HSE06 was 0.35 eV off on average (16% of their size). That missed our marks, but beat predicting no change between like cases. The others' mean misses were: HISS 0.36 eV (17%), r²SCAN 0.39 eV (18%). At the Si and Ge of a channel, its barriers counted from H₂ in the gas were on average 0.33 eV too low (21%), and its energies to free an H atom 0.48 eV too high (18%). Some of the measured barriers count from H₂ dissolved in the oxide, which could move that first error by 0.1 eV (6%) either way. Those are all in Si, SiGe, SiC or SiO₂, and no other material's, passivant's or step's energy was checked."], "members": [{"member": "a dangling bond on C, backed by three Si (a C adatom over a second-layer C), at H182, 0.5 Å into the amorphous SiO₂ from interface 1, the Si face, (0001), of 4H-SiC under nitrided SiO₂", "note": "In HSE06 the path from the end has to climb at least 1.92 eV out of a well past the top, which is more than its barrier. So no rate is given that way. In HSE06 the path passes a well of at least 1.92 eV, so it is more than one step, and only one of its tops was climbed. In r²SCAN the path from the end has to climb at least 2.53 eV out of a well past the top, which is more than its barrier. So no rate is given that way. In r²SCAN the path passes a well of at least 2.53 eV, so it is more than one step, and only one of its tops was climbed.", "HSE06": 5.53, "HISS": 5.75, "r²SCAN": 5.02, "RPBE": 5.06}, {"member": "a dangling bond on Si, backed by three C, at H183, 0.7 Å into the 4H-SiC from interface 1, the Si face, (0001), of 4H-SiC under nitrided SiO₂", "note": "In HSE06 and r²SCAN H284 ends on C161 alone, and not midway in a bond.", "HSE06": 4.34, "HISS": 4.55, "r²SCAN": 4.34, "RPBE": 4.22}], "agreement": {"margin": 0.05, "all methods": {"on_each_member's_sign": {"agree": 2, "disagree": 0}, "on_each_pair's_order": {"agree": 1, "disagree": 0}}, "HISS against HSE06": {"on_each_member's_sign": {"agree": 2, "disagree": 0}, "on_each_pair's_order": {"agree": 1, "disagree": 0}, "mean_difference": 0.215, "mean_absolute_difference_as_percent_of_the_mean_size": 4.4, "mean_absolute_difference_in_changes_between_members_as_percent_of_their_mean_size": 0.8}, "r²SCAN against HSE06": {"on_each_member's_sign": {"agree": 2, "disagree": 0}, "on_each_pair's_order": {"agree": 1, "disagree": 0}, "mean_difference": -0.255, "mean_absolute_difference_as_percent_of_the_mean_size": 5.2, "mean_absolute_difference_in_changes_between_members_as_percent_of_their_mean_size": 42.9}, "RPBE against HSE06": {"on_each_member's_sign": {"agree": 2, "disagree": 0}, "on_each_pair's_order": {"agree": 1, "disagree": 0}, "mean_difference": -0.295, "mean_absolute_difference_as_percent_of_the_mean_size": 6.0, "mean_absolute_difference_in_changes_between_members_as_percent_of_their_mean_size": 29.4}}}]}